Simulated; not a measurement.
{"formula": "FePd2Au2", "space_group": "I4/mmm", "property": "plasma frequency and Fermi velocity", "method": {"name": "r²SCAN", "program": "The DFT code and BoltzTraP2 26.3.1", "known_error": "In our tests on 28 metals, its plasma frequencies missed the measured ones by 13% in the median and were mostly too high, most of all in the magnets Fe and FeSn, at 1.7 and 2.6 times the measured."}, "notes": ["BoltzTraP2 interpolated the bands from 364 irreducible k-points. The sums over the Fermi surface are at 300 K, without spin–orbit coupling. The plasma frequency is Drude's, unscreened. All electrons are taken to have one mean free path λ, which isn't calculated. Correlations that make electrons heavier are left out.", "These are the figures of the magnetic order that is given, and can change much with that order.", "The remaining notes are on the crystal's structure and ground state.", "r²SCAN puts the magnetic metals Cr, Fe and Co too low in energy beside many of their compounds, so one that has been made can seem unstable, most of all where that element is among its competing phases.", "r²SCAN can give a metal moments that are too large, or that the real one lacks, and can choose the wrong order."], "caution": "The crystal's structure or ground state is in some doubt; see the notes after the results.", "structure": {"cell": {"a": 2.907, "c": 18.445}, "sites": [["Fe", "2a", 0, 0, 0], ["Pd", "4e", 0, 0, 0.4142], ["Au", "4e", 0, 0, 0.1939]], "relaxed_in": "r²SCAN", "starting_structure": "a calculated one from the Alexandria database"}, "values": {"plasma_frequency_eV": 5.15, "rms_fermi_velocity_1e5_m_per_s": 6.38, "resistivity_times_mean_free_path_1e-16_ohm_m2": 13.1, "lowest_plasma_frequency_eV": 5.14, "highest_plasma_frequency_eV": 5.15, "resistivity_times_mean_free_path_along_best_axis_1e-16_ohm_m2": 12.9, "resistivity_times_mean_free_path_along_worst_axis_1e-16_ohm_m2": 13.5}, "ground_state": {"method": "r²SCAN", "program": "dft", "energy_above_hull_meV_per_atom": 3, "magnetic_order": "antiferromagnetic", "kind_of_order_is_decided_in_this_method": false}, "notes_on_the_results": {"notes": ["The plasma frequency is 5.15 eV in the ab plane and 5.14 along c, with a root mean square of 5.15. On their own k-mesh, these sums have 0.39 states per eV and atom at the Fermi level.", "The resistivity times λ is 12.9 × 10⁻¹⁶ Ω m² in the ab plane and 13.5 along c, with a harmonic mean of 13.1.", "The remaining notes are on the crystal's structure and ground state.", "The magnetic order is undecided, since the lowest states are too close to rank with confidence."]}, "run_times": {"this_property": ["r²SCAN single point with band energies, 5 runs (10 atoms, 576 k-points, spin-polarised): from 14 s (bands at 63 k-points) to 36 s (bands at 364 k-points) on 16 vCPUs (AMD EPYC), summing to 2.3 min.", "BoltzTraP2, band interpolation and Boltzmann transport, 3 runs (10 atoms): from 12 s (18 bands, 63 irreducible k-points) to 14 s (18 bands, 364 irreducible k-points) on 4 vCPUs (AMD EPYC), summing to 40 s.", "Together these used 40 vCPU-minutes."]}}